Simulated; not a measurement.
{"formula": "Ba2In2O5", "space_group": "Ima2", "property": "band gap under pressure", "method": {"name": "r²SCAN, from cells of slightly less and more volume with the shape and atoms relaxed, at 0 K", "program": "dft", "known_error": "In our tests of r²SCAN on nine mostly stiff crystals without moments, the gap's dE/d ln V was on average 1.0 eV from the measured one and its dE/dP 7 meV per GPa, though a soft crystal's error per GPa can be many times that."}, "notes": ["The remaining notes are on the crystal's structure and ground state.", "The gap of an oxide of Zn, Cd, In or tetravalent Sn in r²SCAN is often half the real one."], "caution": "Some of these results are doubtful; see the notes after them.", "values": {"gap_slope_with_pressure_meV_per_GPa": 8.3, "gap_slope_with_log_volume_eV": -0.86, "least_direct_gap_slope_with_log_volume_eV": -0.86, "hydrostatic_bulk_modulus_GPa": 103}, "structure": {"cell": {"a": 16.709, "b": 6.135, "c": 5.983}, "sites": [["Ba", "8c", 0.1089, 0.0152, 0], ["In", "4a", 0, 0, 0.4952], ["In", "4b", 0.25, 0.5632, 0.0263], ["O", "4b", 0.25, 0.6332, 0.3686], ["O", "8c", 0.008, 0.7459, 0.2488], ["O", "8c", 0.1371, 0.0537, 0.4741]], "relaxed_in": "r²SCAN", "starting_structure": "a calculated one from the Materials Project"}, "ground_state": {"method": "r²SCAN", "program": "dft", "energy_above_hull_meV_per_atom": 1, "band_gap_eV": 1.4, "magnetic_order": "none"}, "notes_on_the_results": {"notes": ["With 2% less and more volume (steps of 0.02 in ln V), and the shape and atoms relaxed, the pressure changes by +2.15 and −1.96 GPa, which is a bulk modulus of 103 GPa. Each 1% of volume changes a by 0.26%, b by 0.37% and c by 0.37%.", "The r²SCAN gap changes by +14 meV when squeezed and by −21 meV when stretched, so dE/d ln V is −0.86 eV and dE/dP is 8.3 meV per GPa.", "The gap stays direct, so the least direct gap has nearly the same slope.", "A slope of under 1 eV in the volume is within the method's error, so even its sign is unsure.", "The remaining notes are on the crystal's structure and ground state.", "Learned potentials relaxed some other structures of this formula and put them higher, and DFT didn't calculate them, so one may still be lower."]}, "run_times": {"this_property": ["r²SCAN relaxation in a fixed cell, 6 runs (18 atoms, 144 k-points): from 11 s (1 step) to 1.7 min (7 steps) on 16 vCPUs (AMD EPYC), summing to 4.9 min.", "r²SCAN single point with band energies, 3 runs (18 atoms, 32 k-points, bands at 31 k-points): 19 to 20 s each on 4 vCPUs (AMD EPYC), summing to 58 s.", "Together these used 82 vCPU-minutes."]}}